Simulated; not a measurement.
{"defect": "Hf in place of Si", "place": "1.4 Å into the amorphous SiO₂ from interface 1, strained Si₀.₇₅Ge₀.₂₅(001) under SiO₂", "stack": "SiO₂ on strained Si₀.₇₅Ge₀.₂₅(001)", "series": ["an impurity on one Si site of amorphous SiO₂ (at atom Si131) in a stack of SiO₂ on strained Si₀.₇₅Ge₀.₂₅(001), by its element"], "model": "The clean cell has 208 atoms and is 10.9 × 10.9 Å in the plane. It repeats 18 Å of Si₀.₇₅Ge₀.₂₅ and 12 Å of amorphous SiO₂, with no vacuum. In the plane the Si₀.₇₅Ge₀.₂₅ has r²SCAN's lattice constant of Si (a = 5.444 Å). The alloy is ordered, but its atoms that bond to the film's anions are all Si, and so are those that bear H. Its band edges are those of a 16-atom cell of another order, which in r²SCAN lay within 0.06 eV (about 10% of the gap) of the mean of six random 64-atom ones. The film is one small, fully bonded network of about 2.2 g/cm³, which stands in for the glass. The channel's atoms with one, two and three bonds to O number 2, 5 and 2 at interface 1, and 2, 5 and 0 at interface 2. The cell has the bonds of a model of SiO₂ on Si(001). That is one of 48 networks that were annealed by switching bonds under a model of springs, with six H atoms on chosen sorts of site. The learned potential PET-MAD relaxed the lowest, and r²SCAN chose among eight for a low energy, a clean gap, a small field in the channel and a usual density. The cell was aged until 47 anneals and pushes with PET-MAD proposed nothing that r²SCAN put 0.01 eV lower. r²SCAN then relaxed its atoms and its period. A real interface has many local structures, and this is only one. The disorder of so small a cell leaves a built-in field of about 0.5 V/nm in the film, in HSE06, which shifts its levels with depth. The alloy's order has two planes of pure Si and two of half Ge in turn, which a trend with depth will follow. The three planes beside interface 2 have no Ge.", "method": "Plane-wave PAW DFT in our DFT code, with waves that fade out about a cutoff of 510 eV and end at 561, the one k-point (¼, ¼, ¼) and 0.01 eV of Gaussian smearing. The meta-GGA r²SCAN and the screened hybrid HSE06 each relaxed all the atoms, at a fixed lattice. The learned potential PET-MAD, which knows no charge, relaxed 44 starts near this site and proposed 10 forms. Rough neutral single points, and then the relaxed states' orbitals, suggested which charges could be stable with the Fermi level between about -1.6 and 2.5 eV on HSE06's scale below. No charge past ±4 was tried, nor past ±2 in a cell that differs from the clean one only by an O atom or an added H. r²SCAN relaxed the likeliest forms, and some that were built by rule, with the charge 0 or −1. In each charge that it held, it also relaxed any new form among the lowest two that another learned potential found from those forms and 32 or more distortions. That search had two rounds, whose starts and forms are counted together, repeats included. The second had more and other distortions, and handed up to twice as many forms to r²SCAN. HSE06 relaxed the lowest of them and further starts, with the charge 0 or −1. Each charge's lowest state was then solved again, in every functional, with a free spin and a search for lower electronic states. A charge counts only if it stays at the defect. Its periodic images are removed by this study's own solution of Komsa and Pasquarello's model, with a Gaussian charge and a fitted dipole between layers of calculated permittivity, lined up at the far atoms. As a check, HSE06 relaxed each state again in a cell of twice the area, without that search. A layer's band edges are calculated apart, in the same functional on a k-mesh, and lined up by the potential at its inner atoms. They are the bulk material's, and lack a thin layer's confinement, though a monolayer's are those of the lone sheet. A crystal's have r²SCAN's shift from spin–orbit coupling, which nothing else has, and a glass's lie in the tails of its bands. No energy has vibrations or temperature.", "known_errors": "Against 10 measured levels of dangling bonds at Si and SiC under SiO₂, HSE06 was 0.58 eV off on average (28% of the gap). That failed our check, as it did no better between like cases than predicting no change. On Si its +1/0 levels were on average 0.31 eV too low (28%), and its 0/−1 levels 0.13 eV too high (12%). On SiC those of a C adatom over a second-layer C, which may not be the measured centre, were 2.01 eV too high (62%). Against 46 measured levels of main-group defects in bulk crystals, placed in the middle of such stacks' channels, HSE06 gave a value for 43, and was 0.13 eV off on average (7% of the gap). That missed our marks, but beat predicting no change between like cases. Against 24 measured levels of transition metals placed likewise, HSE06 was 0.18 eV off on average (13% of the gap). That passed our check. Against 9 measured levels in insulators, which are less surely assigned, HSE06 gave a value for 7, and was 0.54 eV off on average (8% of the insulator's calculated gap), mostly too low. That missed our marks, but beat predicting no change between like cases. Against 36 measured valence offsets at insulators, HSE06 was 0.73 eV off on average (36% of their size), mostly too low. That missed our marks, but beat predicting no change between like cases. HSE06's isotropic hyperfine couplings were a median of 22% from 9 measured ones. That missed our marks, but beat predicting no change between like cases. A 4×4 k-mesh moved r²SCAN's formation energies of seven defects by up to 0.03 eV (about 1%) in a stack on Si that is 12 Å wide, and a Si vacancy's by 0.18 eV (about 5%) in one of 11 Å. The search for forms had one round unless the method says two, and it can miss a lower one, above all in a glass. After one round, a harder search put some charge over 0.1 eV lower in r²SCAN in 18 of 70 random defects, by 0.55 eV on average (19% of those formation energies) and up to 1.3. After two, a third round did so in 8 of 50 others, by 0.47 eV on average (23% of those formation energies) and up to 1.0. A state with fewer than two unpaired electrons had our DFT code's light search for lower electronic states, and its standard one lowered none of 180 such states. In 139 defects, VASP's r²SCAN levels on the same structures differed by 0.02 eV on average (0.8% of the first layer's HSE06 gap).", "notes": ["None of the other charges that were tried gave HSE06 a deep level in that range. This cell can't show a shallow level.", "The defect may have further levels in its own layer's wider gap, since a charge whose orbital lies in the bands of Si₀.₇₅Ge₀.₂₅ can't be kept on it here."], "conventions": "Edges, levels and orbitals count from each functional's own valence edge of Si₀.₇₅Ge₀.₂₅, where that layer comes nearest to the defect. A formation energy has the Fermi level there, and exchanges atoms with hcp Hf and Si. A solid element has its r²SCAN structure, a dense k-mesh, and no spin unless it's Cr, Mn, Fe, Co or Ni. A hybrid's energy for a metal is a doubtful zero, as the program often warned there of an unstable state, and its search lowered Co and Ni by 0.1 to 0.3 eV an atom. Atoms keep their numbers in the clean stack. The near atoms' places count from the defect's centre, with z across the layers. Each is at its periodic image nearest that, so a bond may cross the cell's edge. An IAO charge is an atom's charge in our DFT code's intrinsic atomic orbitals.", "the_site_in_the_clean_stack_in_HSE06": {"atoms": [{"atom": "Si131", "bonds_angstrom": ["O 1.610", "O 1.615", "O 1.623", "O 1.629"], "bond_angles_degrees": [106.8, 107.3, 109.0, 110.2, 111.5, 112.0], "iao_charge": 1.83}]}, "band_edges_eV": {"HSE06": {"Si₀.₇₅Ge₀.₂₅": {"valence": 0.0, "conduction": 0.91}, "amorphous SiO₂": {"valence": -3.83, "conduction": 3.64}}, "HISS": {"Si₀.₇₅Ge₀.₂₅": {"valence": 0.0, "conduction": 1.17}, "amorphous SiO₂": {"valence": -4.35, "conduction": 4.19}}, "TASK": {"Si₀.₇₅Ge₀.₂₅": {"valence": 0.0, "conduction": 0.84}, "amorphous SiO₂": {"valence": -3.65, "conduction": 4.85}}, "r²SCAN": {"Si₀.₇₅Ge₀.₂₅": {"valence": 0.0, "conduction": 0.57}, "amorphous SiO₂": {"valence": -3.23, "conduction": 3.13}}, "G₀W₀ from HSE06, in the bulk crystal, on HSE06's scale, with no like correction to the defect's levels": {"known_error": "G₀W₀'s edges aren't shown to be better than the hybrids'. It has no vertex terms or vibrations, its gap of Si is 1.41 eV, or 26% over the 1.12 measured at room temperature, and a start from r²SCAN made seven crystals' gaps 6 to 15% narrower.", "Si₀.₇₅Ge₀.₂₅": {"valence": -0.55, "conduction": 0.63}}}, "lowest held charges as the Fermi level rises through the gap of Si₀.₇₅Ge₀.₂₅": {"HSE06": ["0"], "HISS": ["0"], "TASK": ["0"], "r²SCAN": ["0"]}, "charge_states": [{"charge": "0", "formation_energy_eV": {"HSE06": -1.18, "HISS": -1.15, "r²SCAN": -1.23}, "in_HSE06": {"net_spin_moment_mu_B": 0, "atoms": [{"atom": "Hf209", "bonds_angstrom": {"O190": 1.907, "O196": 1.917, "O204": 1.936, "O191": 1.953}, "bond_angles_degrees": [103.3, 106.1, 107.4, 108.6, 109.6, 120.6], "iao_charge": 1.66}], "new_bonds_angstrom": {"O190–Hf209": 1.91, "O191–Hf209": 1.95, "O196–Hf209": 1.92, "O204–Hf209": 1.94}, "largest_move_of_a_host_atom_angstrom": {"within 5 Å": 0.56, "beyond": 0.35}, "included_correction_for_periodic_images_eV": 0.0, "near_atoms_angstrom": {"Hf209": [0.0, 0.0, 0.0], "O190": [1.58, -0.42, -0.98], "O196": [-0.78, 1.43, -1.02], "O204": [0.51, 0.77, 1.7], "O191": [-1.23, -1.51, -0.07], "Si134": [0.26, 2.09, 2.57], "Si99": [2.08, -1.11, -2.35], "Si125": [-2.82, -1.78, 0.05], "Si104": [-1.39, 2.12, -2.36], "O179": [-1.35, 2.28, 2.66], "O166": [1.72, -2.49, 2.24], "O201": [-3.11, -1.41, 1.62], "O183": [3.2, -0.25, 2.39], "O192": [0.88, 3.44, 1.9], "H109": [-1.15, -3.71, -1.05], "Ge91": [0.35, -2.27, -3.54], "Si126": [2.44, -1.4, 3.2]}}, "change of HSE06's formation energy in a cell of twice the area, eV": 0.01}], "to_add_to_HSE06's_formation_energies_eV": {"with Si from amorphous SiO₂ that is in equilibrium with the element O": -8.58}, "charges_tried_and_not_held": {"HSE06": {"−1": "an electron lay in the stack's own empty states, wholly or in part"}, "r²SCAN": {"−1": "an electron lay in the stack's own empty states, wholly or in part"}}, "agreement_of_the_functionals": {"formation_energies_of_one_sign": "1 of 1"}, "run_times": ["r²SCAN relaxation in our DFT code (208 atoms): 37 s on 16 vCPUs (AMD EPYC).", "search of the defect's forms with the learned potential PET-MAD, 2 runs (208 atoms): 267 to 283 s each on 16 vCPUs (AMD EPYC).", "r²SCAN single point with a search for lower states in our DFT code (208 atoms): 97 s on 16 vCPUs (AMD EPYC).", "r²SCAN rough single points on the proposed forms in our DFT code, 2 runs (208 atoms): 18 to 96 s each on 16 vCPUs (AMD EPYC, Intel Xeon).", "r²SCAN relaxation in our DFT code, 4 runs (208 atoms): 12 to 17 s each on one H100.", "relaxations with a learned potential, and not DFT, 2 runs (208 atoms): 4 s each on one shared H100.", "r²SCAN single point with a search for lower states in our DFT code (208 atoms): 13 s on one H100.", "HSE06 relaxation in our DFT code (208 atoms): 221 s on 16 vCPUs (AMD EPYC).", "HSE06 single point with a search for lower states in our DFT code, 2 runs (208 atoms): 31 to 34 s each on one H100.", "HSE06 relaxation in our DFT code, 3 runs (208 to 416 atoms): 15 to 37 s each on one H100.", "HISS single point with a search for lower states in our DFT code (208 atoms): 48 s on one H100.", "HISS single point with a search for lower states in our DFT code (208 atoms): 58 s on one H200.", "TASK single point with a search for lower states in our DFT code (208 atoms): 13 s on one H100.", "TASK single point with a search for lower states in our DFT code (208 atoms): 91 s on 16 vCPUs (AMD EPYC).", "HSE06 relaxation in our DFT code (416 atoms): 40 s on one H200."]}